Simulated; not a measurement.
{"material": "amorphous SiO₂/largely crystalline HfO₂ with an oxide layer of 75% Dy and 25% Ba", "family": "dipole layers between amorphous silica and largely crystalline hafnia", "design": {"dopant": "Dy", "codopant": "Ba", "share": 25}, "added_cations_1e14_per_cm2": {"Ba": 1.81, "Dy": 5.44}, "method": "Learned potentials made this structure. NEP89 quenched the two films, and PET-MAD relaxed them, and then, with every mass set to 25 u, melted the middle of the stack at 5000 K, held it at 3200 K for 4.5 ps, cooled it to 1400 K in 9 ps and then to 100 K, and relaxed it. r²SCAN in our DFT code at 500 eV (PAW, Γ point, dipole correction) then relaxed it for up to 12 steps, towards 0.12 eV/Å. Atoms tagged 0 stayed where the potentials put them, and those tagged 2 moved as one body. The undoped stacks' and crystalline oxides' values were calculated beforehand in our DFT code, with the same PAW files. A threshold shift is the vacuum step of a blank, which is the same stack with a layer of HfO₂, less this stack's. The learned potential is poor for open 4f shells, so it melted Y in place of Dy, and only the DFT relaxation tells the two apart. There Dy is trivalent, with its 4f electrons held in the core, so their levels are left out of the gap.", "check_against_measurements": "This method missed its check: for six elements, differences between mean shifts were 0.32 V off, where 0.25 was allowed and predicting no change gives 0.44. That supports a large change's direction, and not its size. The other quantities are unchecked. No measured shift was compared for Ba. Measured with Dy alone, in other stacks: about −0.25 V from a 1 nm cap, of which an unknown share reached the interface (Van Elshocht et al., Journal of Vacuum Science and Technology B 27, 209, 2009).", "limits": "There is no silicon channel, gate metal or fixed charge, and the layer was put at the interface by hand. The potentials have no explicit long-range electrostatics. PET-MAD's energies favour large dipoles more than r²SCAN's do, so it probably exaggerates differences between layers. The slab's free faces can set its gap. The melt's height is fixed by an assumed volume for each oxide, which the added thickness mostly repeats.", "note": "This is one small glass. Its step scatters from glass to glass by 0.6 to 1.2 V, depending on the layer, so only the mean of many is a prediction. A state's shares are as our DFT code divides it among the atoms, and another division would give other shares.", "caution": "Some of these results are doubtful; see the notes after them.", "zero_of_the_shifts": "The blank only adds HfO₂ to HfO₂, which should shift nothing, yet its vacuum step lies 0.26 ± 0.05 V from that of the stack with no layer, for an unknown cause. So the zero of these shifts is unsure by about that much, and those from the blank were mostly more negative than the measured ones.", "threshold_shift_of_all_cells_V": {"mean": -0.667, "standard_error": 0.075, "cells": 128, "mean_from_the_stack_with_no_layer": -0.402}, "r2SCAN": {"vacuum_step_hafnia_less_silica_eV": 0.611, "slab_gap_eV": 3.512, "highest_filled_state_shares": {"Si": 0.0, "O": 0.94, "Hf": 0.04, "Dy": 0.02, "Ba": 0.0}, "lowest_empty_state_shares": {"Si": 0.24, "O": 0.71, "Hf": 0.0, "Dy": 0.02, "Ba": 0.02}, "threshold_shift_V": -2.632, "largest_force_left_eV_per_angstrom": 0.077, "dopants": {"Ba": {"effective_coordination_number": 3.65, "oxygen_bond_angstrom": 2.607, "share_of_its_oxygens_on_Si": 0.78, "share_of_its_oxygens_on_Hf": 0.22}, "Dy": {"effective_coordination_number": 5.11, "oxygen_bond_angstrom": 2.232, "share_of_its_oxygens_on_Si": 0.36, "share_of_its_oxygens_on_Hf": 0.64}}, "Si_O_Si_bridges": 43, "oxygens_on_one_Si": 10, "O_O_bonds": 0}, "structure_from_the_learned_potentials": {"cell_angstrom": [10.5, 10.5, 29.0], "elements": "Si O O Si O O Si O O O O O O O O O O O Si Si O Si O O O O Si Si O O Si O O Si Si O Si O Si Si O O O O Si Si O O O O O O O Si Si O O O Si Si Si O O Si O O O Si O O O Si O Hf Hf O Hf O O O Hf O O Hf O O O O O O Hf Hf Hf O O O O Hf O Hf Hf O O Hf Hf O O Hf O Hf Hf O Hf O Hf O Hf O O O O O Hf O O Hf O O O Hf O O O O O O O O O O O Hf O Hf O Dy Ba Ba Dy O O O Dy O Dy O O O O Dy O Dy O", "tags": "1101100101110010011011110110010001000101000001111001001000110110100010101112221221122122211212112222111212211222211211112211221211212112212211121111111111111111111", "positions_angstrom": [[4.594, 10.074, 11.548], [3.643, 6.784, 9.714], [6.627, 9.704, 5.368], [10.238, 0.978, 11.278], [9.503, 5.928, 11.432], [6.718, 4.893, 7.561], [4.509, 2.993, 8.275], [5.88, 2.938, 9.132], [7.6, 8.615, 7.659], [0.789, 0.884, 12.511], [4.92, 5.924, 11.789], [7.632, 9.784, 14.073], [5.556, 5.339, 5.224], [1.045, 4.351, 5.885], [4.32, 10.095, 9.921], [8.348, 3.036, 8.225], [1.243, 9.675, 5.498], [7.495, 4.569, 10.244], [0.614, 6.328, 11.138], [0.204, 8.68, 6.275], [4.47, 8.464, 11.784], [7.356, 0.484, 13.015], [3.425, 0.363, 12.348], [9.837, 4.763, 9.159], [4.457, 6.346, 7.344], [8.76, 0.801, 12.004], [4.844, 7.194, 10.813], [7.862, 9.688, 6.444], [9.864, 2.401, 6.188], [1.32, 4.852, 10.553], [4.021, 10.445, 8.384], [7.293, 3.114, 5.776], [2.915, 6.08, 5.251], [0.449, 3.716, 9.644], [3.371, 5.82, 8.407], [4.822, 3.277, 6.695], [7.117, 3.914, 8.805], [8.723, 8.959, 9.879], [1.555, 5.878, 6.141], [8.761, 5.547, 10.036], [3.652, 4.265, 8.824], [3.831, 10.454, 5.264], [1.917, 5.953, 7.722], [3.85, 1.557, 8.474], [6.113, 4.17, 6.223], [2.32, 1.375, 13.04], [6.184, 7.746, 9.959], [7.093, 6.933, 15.395], [6.069, 0.137, 12.009], [1.891, 1.73, 6.117], [5.171, 9.845, 7.402], [0.217, 10.378, 10.172], [8.015, 0.734, 6.933], [0.844, 2.901, 6.621], [8.236, 5.948, 16.004], [9.223, 9.119, 5.766], [2.683, 10.059, 7.549], [0.941, 3.118, 8.235], [10.323, 8.949, 9.467], [7.56, 8.065, 9.158], [2.395, 0.167, 6.062], [1.391, 6.518, 12.489], [7.171, 1.858, 13.873], [8.362, 2.306, 6.754], [0.538, 7.627, 10.148], [4.749, 7.971, 5.345], [0.517, 7.113, 5.883], [4.431, 6.442, 5.73], [8.326, 6.664, 9.015], [0.293, 8.938, 7.882], [10.406, 2.513, 10.636], [5.069, 9.499, 5.803], [2.842, 5.772, 17.887], [6.716, 2.097, 19.623], [9.443, 0.281, 18.187], [3.933, 9.07, 21.956], [5.051, 7.322, 22.245], [6.416, 0.319, 23.718], [2.631, 3.711, 19.557], [3.932, 5.575, 21.957], [5.048, 0.321, 22.243], [5.54, 9.004, 18.257], [0.105, 0.283, 20.02], [7.714, 9.064, 23.346], [3.933, 2.073, 21.955], [0.066, 7.289, 20.121], [9.184, 5.568, 21.957], [6.46, 2.065, 21.759], [8.858, 0.315, 23.768], [2.497, 3.552, 16.733], [9.452, 7.367, 18.427], [2.466, 9.069, 23.35], [1.515, 5.502, 19.659], [3.609, 3.822, 23.769], [2.711, 0.293, 20.036], [5.321, 3.912, 20.101], [8.858, 3.813, 23.767], [5.048, 3.823, 22.243], [8.863, 7.316, 23.774], [7.711, 2.064, 23.344], [4.199, 0.233, 18.312], [10.201, 0.495, 16.256], [7.946, 1.934, 17.741], [2.463, 2.071, 23.345], [4.093, 7.37, 18.392], [1.167, 3.821, 23.719], [9.185, 9.064, 21.956], [1.58, 9.084, 19.671], [5.066, 3.774, 16.187], [10.302, 7.316, 22.248], [10.298, 3.816, 22.244], [1.214, 9.06, 21.766], [7.713, 5.565, 23.346], [0.151, 3.53, 15.709], [6.867, 9.106, 19.711], [3.615, 7.323, 23.776], [1.553, 1.95, 19.674], [7.91, 7.321, 19.777], [0.173, 8.995, 18.143], [0.163, 2.053, 18.176], [6.462, 9.062, 21.762], [6.421, 7.316, 23.719], [4.067, 3.907, 18.032], [5.362, 5.592, 18.058], [6.417, 3.819, 23.717], [2.463, 5.571, 23.349], [5.4, 0.313, 20.074], [1.21, 2.065, 21.761], [7.802, 3.863, 19.633], [1.3, 1.925, 16.289], [6.461, 5.566, 21.761], [2.599, 7.28, 19.903], [1.211, 5.565, 21.763], [0.117, 3.866, 20.107], [2.569, 1.337, 17.813], [3.609, 0.322, 23.768], [9.183, 2.064, 21.953], [8.154, 9.044, 17.721], [1.172, 7.316, 23.724], [1.167, 0.321, 23.718], [7.93, 0.332, 19.714], [6.637, 5.556, 19.638], [5.337, 7.264, 20.111], [10.299, 0.315, 22.244], [5.27, 0.331, 16.406], [9.365, 3.804, 18.139], [10.119, 9.166, 14.644], [9.214, 3.506, 13.577], [6.411, 2.16, 16.069], [7.895, 4.441, 15.504], [2.555, 2.9, 12.627], [4.584, 7.594, 16.35], [1.477, 5.309, 16.089], [2.977, 9.073, 18.137], [3.031, 5.008, 12.51], [0.225, 5.679, 18.084], [9.72, 6.613, 15.77], [2.145, 1.134, 14.63], [8.111, 5.854, 17.682], [6.332, 8.948, 16.157], [3.125, 5.508, 14.568], [5.125, 5.772, 15.438], [5.222, 2.158, 18.257]]}, "structure_after_r2SCAN": {"cell_angstrom": [10.5, 10.5, 29.0], "elements": "Si O O Si O O Si O O O O O O O O O O O Si Si O Si O O O O Si Si O O Si O O Si Si O Si O Si Si O O O O Si Si O O O O O O O Si Si O O O Si Si Si O O Si O O O Si O O O Si O Hf Hf O Hf O O O Hf O O Hf O O O O O O Hf Hf Hf O O O O Hf O Hf Hf O O Hf Hf O O Hf O Hf Hf O Hf O Hf O Hf O O O O O Hf O O Hf O O O Hf O O O O O O O O O O O Hf O Hf O Dy Ba Ba Dy O O O Dy O Dy O O O O Dy O Dy O", "tags": "1101100101110010011011110110010001000101000001111001001000110110100010101112221221122122211212112222111212211222211211112211221211212112212211121111111111111111111", "positions_angstrom": [[4.788, 10.047, 11.425], [3.71, 6.729, 9.756], [6.627, 9.704, 5.368], [10.434, 1.047, 11.095], [9.592, 5.938, 11.38], [6.718, 4.893, 7.561], [4.509, 2.993, 8.275], [5.875, 2.951, 9.137], [7.6, 8.615, 7.659], [1.017, 0.905, 12.283], [5.24, 5.934, 11.688], [7.941, 9.885, 13.719], [5.556, 5.339, 5.224], [1.045, 4.351, 5.885], [4.379, 9.974, 9.84], [8.348, 3.036, 8.225], [1.243, 9.675, 5.498], [7.544, 4.603, 10.206], [0.687, 6.388, 11.122], [0.204, 8.68, 6.275], [4.617, 8.459, 11.772], [7.584, 0.55, 12.679], [3.664, 0.435, 12.12], [9.86, 4.799, 9.079], [4.457, 6.346, 7.344], [8.95, 0.829, 11.69], [4.994, 7.214, 10.775], [7.862, 9.688, 6.444], [9.864, 2.401, 6.188], [1.384, 4.973, 10.421], [4.021, 10.445, 8.384], [7.293, 3.114, 5.776], [2.915, 6.08, 5.251], [0.509, 3.816, 9.596], [3.371, 5.82, 8.407], [4.822, 3.277, 6.695], [7.117, 3.914, 8.805], [8.798, 9.039, 9.868], [1.555, 5.878, 6.141], [8.816, 5.57, 10.002], [3.652, 4.265, 8.824], [3.831, 10.454, 5.264], [1.917, 5.953, 7.722], [3.85, 1.557, 8.474], [6.113, 4.17, 6.223], [2.555, 1.46, 12.722], [6.251, 7.818, 9.892], [7.541, 7.151, 14.827], [6.293, 0.104, 11.709], [1.891, 1.73, 6.117], [5.171, 9.845, 7.402], [0.375, 10.471, 9.964], [8.015, 0.734, 6.933], [0.844, 2.901, 6.621], [8.625, 6.128, 15.45], [9.223, 9.119, 5.766], [2.683, 10.059, 7.549], [0.941, 3.118, 8.235], [10.39, 9.007, 9.455], [7.647, 8.123, 9.165], [2.395, 0.167, 6.062], [1.514, 6.502, 12.445], [7.377, 1.961, 13.425], [8.362, 2.306, 6.754], [0.607, 7.731, 10.194], [4.749, 7.971, 5.345], [0.517, 7.113, 5.883], [4.431, 6.442, 5.73], [8.411, 6.729, 9.022], [0.293, 8.938, 7.882], [10.523, 2.622, 10.587], [5.069, 9.499, 5.803], [3.289, 5.966, 17.308], [7.174, 2.301, 19.029], [9.862, 0.476, 17.64], [4.448, 9.265, 21.352], [5.565, 7.516, 21.641], [6.93, 0.514, 23.114], [3.104, 3.899, 18.99], [4.446, 5.77, 21.353], [5.563, 0.515, 21.638], [5.967, 9.186, 17.678], [0.596, 0.437, 19.425], [8.228, 9.259, 22.742], [4.448, 2.268, 21.351], [0.559, 7.525, 19.512], [9.698, 5.762, 21.353], [6.974, 2.26, 21.155], [9.373, 0.509, 23.164], [2.83, 3.777, 16.229], [9.908, 7.558, 17.855], [2.98, 9.264, 22.746], [2.002, 5.696, 19.075], [4.124, 4.017, 23.165], [3.198, 0.464, 19.456], [5.792, 4.12, 19.481], [9.372, 4.008, 23.163], [5.562, 4.018, 21.639], [9.377, 7.511, 23.17], [8.225, 2.259, 22.74], [4.643, 0.415, 17.732], [10.493, 0.789, 15.685], [8.369, 2.152, 17.197], [2.977, 2.266, 22.741], [4.55, 7.56, 17.786], [1.681, 4.016, 23.115], [9.699, 9.259, 21.352], [2.039, 9.269, 19.058], [5.39, 3.934, 15.584], [10.817, 7.511, 21.644], [10.813, 4.011, 21.64], [1.728, 9.254, 21.162], [8.228, 5.76, 22.742], [0.471, 3.768, 15.288], [7.324, 9.29, 19.113], [4.129, 7.518, 23.172], [2.05, 2.128, 19.111], [8.388, 7.514, 19.196], [0.614, 9.188, 17.484], [0.586, 2.224, 17.674], [6.976, 9.257, 21.158], [6.936, 7.511, 23.115], [4.504, 4.121, 17.444], [5.826, 5.779, 17.422], [6.931, 4.014, 23.113], [2.977, 5.766, 22.745], [5.887, 0.507, 19.464], [1.724, 2.259, 21.157], [8.268, 4.064, 19.076], [1.659, 2.166, 15.852], [6.975, 5.761, 21.157], [3.086, 7.482, 19.305], [1.725, 5.76, 21.159], [0.603, 4.08, 19.508], [3.003, 1.537, 17.258], [4.123, 0.517, 23.164], [9.697, 2.258, 21.349], [8.588, 9.231, 17.138], [1.686, 7.51, 23.12], [1.682, 0.516, 23.114], [8.4, 0.519, 19.143], [7.099, 5.75, 19.029], [5.824, 7.45, 19.495], [10.813, 0.51, 21.64], [5.636, 0.502, 15.843], [9.832, 4.01, 17.608], [10.505, 9.271, 14.344], [9.533, 3.492, 13.279], [6.757, 2.335, 15.588], [8.151, 4.658, 14.939], [2.725, 2.95, 12.184], [5.012, 7.749, 15.733], [1.849, 5.544, 15.555], [3.412, 9.261, 17.508], [3.257, 5.044, 12.16], [0.671, 5.887, 17.531], [10.132, 6.737, 15.226], [2.512, 1.257, 14.293], [8.55, 6.026, 17.121], [6.733, 9.119, 15.597], [3.521, 5.611, 14.109], [5.59, 5.924, 14.812], [5.656, 2.356, 17.67]]}, "notes_on_the_results": {"known_limit": "Where our DFT code holds a lanthanide's 4f shell in the core, it uses pslibrary's PAW files with an added f projector. That projector was set by agreement with VASP, so a repeat in VASP isn't wholly independent. "}, "run_times": ["melt and quench of 2 cells with the learned potential PET-MAD, 64 runs (163 atoms): 2,041 to 4,757 s each on 4 vCPUs (AMD EPYC, Intel Xeon).", "r²SCAN relaxation in our DFT code, 128 runs (163 atoms): 119 to 1,450 s each on 16 vCPUs (AMD EPYC, Intel Xeon).", "HSE06 single point in our DFT code, 4 runs (163 atoms): 458 to 1,595 s each on 16 vCPUs (AMD EPYC, Intel Xeon)."]}